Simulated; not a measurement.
{"step": "SiH3N(C(CH3)(NCH(CH3)2))(CH(CH3)2)* → SiH2N(C(CH3)(NCH(CH3)2))(CH(CH3)2)* + H*", "face": "CoSi₂(110)", "about": "Part of a network of reactions for the thermal atomic layer deposition of CoSi2 on itself. The slab was cut from the crystal at rev-vdW-DF2's lattice (a = 5.349 Å), and is 7.6 Å thick, with its lowest 60% of atoms held and Co and Si outermost. In rev-vdW-DF2 its surface energy is 16% above that of the lowest face that was tried, (111), at chemical potentials midway between those of the film's equilibria with its two neighbouring solids. In rev-vdW-DF2's tests of this slab with Cl, CO and an adatom, a finer k-mesh than the energies' moved an energy of adsorption by up to 0.03 eV (1.8%), a wider cell (where the site was the same) by 0.02 eV (1.3%), and more held layers by 0.03 eV (1.8%), where the percentages are of those energies' mean size.", "method": "Plane-wave PAW DFT in our DFT code. rev-vdW-DF2 made the structures and vibrations, from starts that learned potentials proposed, and r²SCAN+rVV10, optB88-vdW and RPBE are single points on those structures. optB88-vdW is close kin to rev-vdW-DF2, so their agreement shows little, and RPBE has no dispersion, so it binds large fragments too weakly. A star marks what is adsorbed. Each fragment is alone in its cell on a clean face, where a film that grows is crowded and rough. Energies are electronic, with no zero-point energy unless they say so. The slab is Co40Si80, with its lowest 72 atoms held, in a cell of 1.62 nm² by 27.5 Å, with a dipole correction. Its k-mesh is 2×2 shifted for structures and 2×2 shifted for energies, which are extrapolated from a Gaussian smearing of 0.2 eV. Each energy had a search for lower electronic states. rev-vdW-DF2's also tested for a magnet, and the other methods have spin only where it found one. Wavenumbers are with the slab held still, so by the reduced mass the stretch of a bond to one of its atoms is too low, by up to about half where that atom is much the lighter. Reactants and products are each at their lowest found, and apart, from runs that aren't among those timed here. For a metal complex that any cycle doses, a whole silane, H2, O2, O3 and N2O, that is only among the forms in which it lands from the gas. Free molecules and solids were relaxed in rev-vdW-DF2 too, in cells and meshes of their own, and each method has one cutoff for them and the slab. Atoms count as bonded within 1.22 times the sum of their covalent radii plus 0.1 Å, and hollows of different stacking aren't told apart.", "search": "The learned potential PET-MAD began 18 scans and 40 guesses with the bonds half made, and refined the lowest, which it also tried at 24 other places. Another learned potential climbed from 32 copies of the lowest tops. DFT tried 2 of the lowest paths, and a lower one may exist. Moves between sites and conformers are taken to be faster than the step. One calculator jumped between all these structures, which is the likely cause of any warning on its trajectory's energy.", "known_errors": ["Against 15 barriers of small molecules on Ru, Rh, Ir and NiAl, derived from measurements (three are those of functionals that match molecular beams, one of them RPBE), the mean absolute error was 0.41 eV (46% of the mean size) in rev-vdW-DF2, 0.50 (55%) in r²SCAN+rVV10, 0.35 (39%) in optB88-vdW and 0.16 (18%) in RPBE. On average rev-vdW-DF2 put the 7 from the gas 0.56 eV (77%) too low, the 5 splittings on the surface 0.29 eV (31%) too low and the 3 recombinations 0.28 eV (22%) too high. In rev-vdW-DF2, 29 differences between them of over 0.2 eV (0.87 on average) were 58% off, and 86% had the right sign. So rev-vdW-DF2 missed our pass mark (0.2 eV and 25%, with differences under 50% off and 85% right in sign). RPBE met it. Trends between faces are barely tested. No measured case had a halogen, a precursor or a large ligand, or was on Mo or a silicide.", "A random 162 steps were searched again on PET-MAD alone, about three times as hard and from another seed. In rev-vdW-DF2 its top was over 0.1 eV lower (about 14% of a typical barrier) in 24, and that much higher in 11. Only 10 of the lower ones were converged saddles that lead to the products, and those were at most 0.5 eV lower.", "As a test of the program alone, VASP made r²SCAN+rVV10 single points on the same structures for 1099 steps of smaller fragments without spin. Its barriers differed from our DFT code's by a mean 0.004 eV (0.6% of their mean size), and by at most 0.03."], "outcome": "The top is a saddle that was converged on DFT's forces, with a negative curvature along its mode. DFT relaxations from its two sides gave the structures before and after it. Those could stop at 0.05 eV/Å, so either may be a shelf and no true minimum.", "reaction_energy_eV": {"rev-vdW-DF2": -1.43, "r²SCAN+rVV10": -1.72, "optB88-vdW": -1.3, "RPBE": -1.52, "range": "0.42 eV, 28% of their mean size (0.42 eV without RPBE)", "signs": "agree"}, "in_rev-vdW-DF2": {"apart": {"SiH3N(C(CH3)(NCH(CH3)2))(CH(CH3)2)*": "C to 1 Co; N to 1 Si; N to 1 Co", "SiH2N(C(CH3)(NCH(CH3)2))(CH(CH3)2)*": "N to 1 Co and 1 Si; Si to 1 Co and 2 Si", "H*": "H to 1 Co and 1 Si"}, "along_the_path": {"before": {"eV_against_the_top_on_the_structures_mesh": -0.41, "parting_Si18–H20_Å": 1.52, "bonded": "no bond to the slab"}, "top": {"eV_against_the_top_on_the_structures_mesh": 0.0, "parting_Si18–H20_Å": 1.76, "bonded": "Si to 1 Si; H to 1 Si"}, "after": {"eV_against_the_top_on_the_structures_mesh": -0.75, "parting_Si18–H20_Å": 2.96, "bonded": "Si to 1 Si; H to 1 Co and 1 Si"}}, "at_the_top": {"bonds_to_the_slab_Å": {"Si18–Si(s)": [2.84], "H20–Si(s)": [1.68]}, "own_bonds_Å": {"C1–C5": 1.51, "C5–N6": 1.28, "N6–C7": 1.46, "C7–C9": 1.53, "C7–C13": 1.53, "C5–N17": 1.42, "N17–Si18": 1.75, "Si18–H19": 1.49, "Si18–H20": 1.76, "Si18–H21": 1.48, "N17–C22": 1.5, "C22–C24": 1.53, "C22–C28": 1.52}, "bader_charge_e": -0.23, "bader_charges_e": {"C1": -0.01, "C5": 0.99, "N6": -1.12, "C7": 0.37, "C9": 0.03, "C13": 0.03, "N17": -1.42, "Si18": 2.37, "C22": 0.33, "C24": 0.03, "C28": 0.01}, "work_function_eV": {"clean": 5.1, "with_it": 4.56}, "largest_move_of_a_slab_atom_Å": 0.16, "wavenumbers_cm-1": "253i 27 40 45 59 74 86 98 101 134 142 192 217 218 227 245 247 276 296 310 313 329 366 395 414 426 474 496 498 563 602 660 730 781 806 851 881 892 900 908 919 928 953 981 1000 1030 1102 1106 1108 1139 1148 1165 1222 1276 1287 1318 1324 1334 1341 1350 1352 1355 1361 1373 1413 1420 1424 1428 1434 1435 1443 1452 1454 1602 2159 2211 2763 2836 2932 2934 2938 2940 2945 2973 2995 3001 3005 3006 3010 3016 3022 3045 3046", "structure_Å": "C1 0.00 0.00 3.42; H2 -0.49 0.40 4.33; H3 -0.45 0.51 2.56; H4 -0.25 -1.06 3.34; C5 1.50 0.20 3.51; N6 2.36 -0.72 3.73; C7 1.99 -2.12 3.91; H8 1.20 -2.42 3.19; C9 3.23 -2.97 3.63; H10 2.98 -4.05 3.64; H11 4.01 -2.78 4.38; H12 3.65 -2.73 2.64; C13 1.48 -2.36 5.33; H14 0.56 -1.80 5.54; H15 2.25 -2.06 6.06; H16 1.27 -3.43 5.49; N17 1.96 1.53 3.41; Si18 0.97 2.78 2.66; H19 -0.37 2.68 3.28; H20 0.10 3.24 1.21; H21 1.58 4.11 2.88; C22 3.42 1.71 3.70; H23 3.93 0.86 3.22; C24 3.65 1.62 5.21; H25 3.28 0.67 5.61; H26 3.15 2.45 5.73; H27 4.73 1.68 5.43; C28 4.01 3.00 3.17; H29 5.10 2.96 3.26; H30 3.65 3.90 3.69; H31 3.78 3.15 2.09; Si(s) 1.61 2.13 -0.04; Si(s) -0.76 3.82 -0.10"}}, "notes": ["SiH3N(C(CH3)(NCH(CH3)2))(CH(CH3)2)* is taken as it lands from the gas, with no full bond from its Si to the slab. A form with one may be much lower, and may be the one in which it lands on another face.", "Whatever has over nine atoms other than H is in a wider cell than the rest. Each energy is taken against its own cell's clean slab.", "In RPBE the reactant lies above the free molecule at this structure, so that method's rates here mean little.", "In RPBE the top lies below the reactants or the products, so the barrier is only the rise to the higher of those."], "doubts": ["Some of these results are doubtful; see the notes after them."], "notes_on_the_results": {"doubts": ["On PET-MAD the molecule broke as it landed in 49 of 112 tries, so it probably also has a faster way to split than this one."]}, "run_times": ["a search for a fragment's poses with the learned potential PET-MAD (151 atoms): 2,347 s on 16 vCPUs (AMD EPYC).", "a search for a step's saddles with the learned potential PET-MAD (151 atoms): 5,100 s on 16 vCPUs (Intel Xeon).", "rev-vdW-DF2 search for a saddle and its ends in our DFT code, with the learned potential PET-MAD choosing the steps, 2 runs (151 atoms): 721 to 8,933 s each on 16 vCPUs (Intel Xeon).", "rev-vdW-DF2 relaxation of a slab in our DFT code (120 atoms): 55 s on 16 vCPUs (AMD EPYC).", "rev-vdW-DF2 single point on a slab in our DFT code, with a search for lower electronic states, 3 runs (120 to 151 atoms): 70 to 412 s each on 16 vCPUs (AMD EPYC, Intel Xeon).", "r²SCAN+rVV10 single point on a slab in our DFT code, with a search for lower electronic states, 2 runs (120 to 151 atoms): 217 to 239 s each on 16 vCPUs (AMD EPYC).", "optB88-vdW single point on a slab in our DFT code, with a search for lower electronic states, 2 runs (120 to 151 atoms): 33 to 63 s each on 16 vCPUs (AMD EPYC).", "RPBE single point on a slab in our DFT code, with a search for lower electronic states, 2 runs (120 to 151 atoms): 49 s each on 16 vCPUs (AMD EPYC, Intel Xeon).", "searches for saddles and their ends with a learned potential, and not DFT (151 atoms): 25 s on one shared H100.", "rev-vdW-DF2 force constants of an adsorbate by finite differences in our DFT code, 6 runs (151 atoms): 1,152 to 1,798 s each on 16 vCPUs (AMD EPYC, Intel Xeon)."]}